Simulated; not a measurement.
{"formula": "CaZr(SO4)3", "space_group": "R3c", "property": "point defect", "of": {"defect": "Ca vacancy"}, "method": {"name": "HSE06 supercell at one k-point, with the atoms held where r²SCAN left them after a search in PBEsol, and corrected for its size", "program": "VASP 6.6.1, with our DFT code for the band gap and the permittivities, and pydefect 0.10.1 for the correction", "known_error": "This sort of defect wasn't checked systematically, but donors' levels deeper than 0.1 eV were 0.3 eV from measured ones on average, and anion vacancies' 0.5 eV; it binds localised holes less deeply than our study in r²SCAN, by up to 2 eV in the widest gaps."}, "notes": ["Charges from +2 to −2 were calculated, in a supercell of 102 atoms whose images lie 9.4 Å apart. There, at one mean-value k-point, away from Γ, VASP relaxed 32 defect structures with PBEsol, and then, with r²SCAN, the best at each charge that the defect held. A relaxation stops, often at its first step in the second functional, once it is predicted to gain under 4 meV more in the first or 8 meV in the second, and that gain is counted. One that runs out of steps may have up to 50 meV left. The size correction (after Kumagai and Oba) uses a static permittivity of 7.2 to 7.4 by axis.", "Only the nearest neighbours are listed, so longer bonds may be left out.", "The remaining notes are on the crystal's structure and ground state.", "The gap in r²SCAN is typically 20 to 30% too narrow, by our tests."], "caution": "Some of these results are doubtful; see the notes after them.", "structure": {"cell": {"a": 8.993, "c": 23.618}, "sites": [["Ca", "6a", 0, 0, -0.0044], ["Zr", "6a", 0, 0, 0.2075], ["S", "18b", 0.0682, 0.3731, 0.2728], ["O", "18b", 0.0283, 0.2073, 0.5582], ["O", "18b", 0.0747, 0.2132, 0.2585], ["O", "18b", 0.0958, 0.4373, 0.6237], ["O", "18b", 0.1906, 0.4527, 0.3218]], "relaxed_in": "r²SCAN", "starting_structure": "a calculated one from the Materials Project"}, "values": {"host_band_gap_eV": 5.9, "stable_charges": null, "transition_levels": [{"charges": "+2/-1", "above_valence_band_eV": null, "below_conduction_band_eV": null}, {"charges": "-1/-2", "above_valence_band_eV": 1.69, "below_conduction_band_eV": 4.21}]}, "ground_state": {"method": "r²SCAN", "program": "our DFT code", "energy_above_hull_meV_per_atom": 2, "magnetic_order": "none"}, "notes_on_the_results": {"notes": ["VASP then ran HSE06 on four of the defect's structures and on the perfect cell, with the atoms held. Those are the states that were stable in r²SCAN or might become so, and the hybrid hasn't tested any other charge. The valence-band top is the perfect cell's highest level, moved by r²SCAN's step from its k-point to the true top, and the gap of 5.9 eV is HSE06's by our DFT code.", "As the Fermi level rises through the gap, the defect's charge seems to go from +2 to −1, then −2. (+2/−1) isn't settled: at a charge of +1, its electron might trap itself in so polar a crystal, and no distortion that would trap it was calculated. Whatever that state's energy, the charges +2 and 0 cross 1.15 eV above the valence-band top and 4.76 eV below the conduction-band bottom. The charge of −1 may not be stable at all, since the state at a charge of +1 may lie lower. (−1/−2) lies 1.69 eV above the valence-band top and 4.21 eV below the conduction-band bottom.", "Counting from the valence-band top, the study from r²SCAN's energies, in the same gap, has (+2/−1) unsettled at 0.67 eV; (−1/−2) at 2.81 eV. That study's energy at a charge of −1 isn't plain r²SCAN's, whose self-interaction tends to spread a carrier. The trapped hole's energy is taken from its orbital, as calculated in the same structure without that carrier.", "At a charge of −2, its 6 nearest O (at first 2.29 Å away) move by under 0.05 Å on average. At a charge of −1, with one unpaired electron and 64% of the atoms' spin on one O, its 6 nearest O (at first 2.29 Å away) move by under 0.05 Å on average. At a charge of +2, one O atom nearby moves 2.2 Å towards the site, and then has 1 S at 1.40 Å, while 3 other O atoms move 1.4 to 2.1 Å, and 4 atoms have between them formed 2 O–O bonds of 1.50 Å.", "At a charge of +2, HSE06 leaves a force of 1.5 eV/Å, net of any in the perfect cell, on an atom, so that state might gain up to some tenths of an eV by relaxing. With self-interaction taken out, the study in r²SCAN traps a hole 2.81 eV from the valence-band top, at a charge of −1. Methods can differ by half an eV or more on such a carrier, even on one structure.", "At a charge of +2 and 0 at least one starting structure didn't settle, or rearranged the whole cell, and is left out. At a charge of 0 or above, the vacancy's holes can bond the anions around it in many ways. So further starting structures brought those anions together, or moved one towards the empty site. The most promising new structures, if any, were also relaxed in r²SCAN, and count where it finds them clearly lower. A still lower one isn't ruled out.", "These further numbers aren't settled. By HSE06's own states, at +2, 0, −1 and −2, (+2/−1) lies 1.01 eV above the valence-band top.", "HSE06 often makes so wide a gap too narrow, by a few tenths of an eV or, in the widest, by over 2 eV, so levels may lie further from one edge or both than is given, and one just inside the true gap may be missed."]}, "run_times": {"this_property": ["Our DFT code, r²SCAN single point (34 atoms, 16 k-points): 9 s on 4 vCPUs (AMD EPYC).", "Our DFT code, HSE06 single point (34 atoms, 16 k-points): 2.1 min on 16 vCPUs (Intel Xeon).", "Our DFT code, r²SCAN single point with band energies (34 atoms, 50 k-points, bands at 4 k-points): 22 s on 16 vCPUs (Intel Xeon).", "Our DFT code, r²SCAN DFPT Γ-point phonons, permittivity and Born charges with their ground state (34 atoms, 16 k-points, further k-points of its own for the field's response): 83 s on 16 vCPUs (AMD EPYC).", "pydefect, finite-size charge corrections, 35 runs: 2 to 6 s each on 4 vCPUs, summing to 99 s.", "Its runs, timed or not, include those on the perfect crystal, and the semilocal search for the defect's structures."]}}